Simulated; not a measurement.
{"formula": "Hf2SnC", "space_group": "P6_3/mmc", "property": "relaxed structure and ground state", "method": {"name": "vdW-DF-cx", "program": "VASP 6.6.1", "in_general": "The crystal is relaxed with density functional theory in VASP, a plane-wave PAW code, using vdW-DF-cx, a nonlocal van der Waals functional, with spin. DFT starts from a learned potential's guess (PET-MAD or PET-OMat) where that lies near the starting structure, and from the starting structure too where the guess goes far. A few collinear magnetic orders are tried wherever a moment survives, and the relaxation keeps the starting symmetry unless such an order lowers it. All this is at 0 K, for perfectly ordered crystals, without zero-point energy, spin–orbit coupling or a Hubbard U. VASP gives the energies, forces and stresses, and our own optimiser moves the atoms and the cell, with the stress corrected for the finite cutoff."}, "structure": {"cell": {"a": 3.314, "c": 14.327}, "sites": [["Hf", "4f", "1/3", "2/3", 0.5855], ["Sn", "2c", "1/3", "2/3", 0.25], ["C", "2a", 0, 0, 0]], "relaxed_in": "vdW-DF-cx", "starting_structure": "a calculated one from the Materials Project", "before_relaxation": {"space_group": "P6_3/mmc", "cell": {"a": 3.327, "c": 14.416}, "sites": [["Hf", "4f", "1/3", "2/3", 0.5844], ["Sn", "2c", "1/3", "2/3", 0.25], ["C", "2a", 0, 0, 0]]}}, "values": {"volume_Å3_per_atom": 17.04, "density_g_per_cm3": 11.89, "formation_energy_eV_per_atom": -0.85, "band_gap_eV": 0.0, "magnetic_order": "none"}, "notes_on_the_results": {"notes": ["Relaxed Hf₂SnC: space group P6_3/mmc, 8 atoms in the primitive cell, 17.04 Å³ per atom, 11.89 g/cm³", "Neighbours: Hf has 3 C at 2.27 Å, 3 Sn at 3.04 Å and 9 Hf (3 at 3.11 and 6 at 3.31 Å). Sn has 6 Hf at 3.04 Å and 6 Sn at 3.31 Å [anticuboctahedron]. C has 6 Hf at 2.27 Å [CHf₆ octahedron, angles 86 to 94°].", "Formation energy: −0.850 eV per atom, from hcp Hf (space group P6_3/mmc), white Sn (space group I4_1/amd; vdW-DF-cx puts this form 56 meV per atom lower than grey Sn) and graphite (space group P6_3/mmc).", "Magnetism: no moments. No lower state came from starting with parallel spins.", "Band gap (vdW-DF-cx): none, so it is a metal. The density of states at the Fermi level, averaged over about 0.1 eV, is 0.37 per eV per atom."]}, "run_times": {"this_calculation": ["VASP, vdW-DF-cx single point, 4 runs (8 atoms): from 38 s (300 k-points, light settings) to 65 s (432 k-points) on 16 vCPUs, summing to 3.6 min.", "The learned potential PET-OMat, finite-difference Hessian to precondition DFT's relaxation, 2 runs (8 atoms): 9 to 13 s each on 4 vCPUs (AMD EPYC).", "VASP, vdW-DF-cx relaxation, 2 runs (8 atoms, 4 steps): 3.1 min (162 k-points) and 4.0 min (432 k-points) on 16 vCPUs (Intel Xeon).", "VASP, vdW-DF-cx single point with band energies (8 atoms, 432 k-points, bands at 96 k-points): 1.7 min on 16 vCPUs (AMD EPYC).", "Together these used 3.3 vCPU-hours."]}}